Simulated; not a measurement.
{"formula": "CeCoPa2O8", "space_group": "P2/m", "property": "Bader charges", "method": {"name": "r²SCAN+U (U = 1 eV on Ce and 2.3 eV on Co), with Bader's analysis of the density", "program": "our DFT code", "known_error": "In our tests on over 100 crystals, our DFT code's and VASP's mean charges of an element differed by 0.01 e in the median, and by about 0.3 e at most, in perchlorates, where our DFT code's match a calculation with all the electrons."}, "notes": ["A Bader charge is not an oxidation state: in a salt it's usually smaller, and in an alloy it also counts how the atoms share the space.", "Our own script averages the atoms' charges, and gives any maximum of the density on a bond between two like atoms of a non-metal or metalloid to those atoms.", "The values leave out spin–orbit coupling.", "The remaining notes are on the crystal's structure and ground state.", "Few compounds of Pa have been made, so a missing competing phase is likelier than usual.", "In our tests on oxides, the gap in r²SCAN with a U missed measured ones by 0.5 eV on average, and was about as often too wide as too narrow.", "With spin–orbit coupling a gap in r²SCAN+U is usually too narrow, so it needn't be nearer the real one than the gap without.", "r²SCAN+U can choose the wrong magnetic order, or give one to a crystal that really has none."], "caution": "The crystal's structure or ground state is in some doubt; see the notes after the results.", "values": {"mean_charges_e": {"Ce": 2.43, "Co": 1.45, "Pa": 2.98, "O": -1.23}, "mean_basin_volumes_Å3": {"Ce": 14.6, "Co": 10.2, "Pa": 14.9, "O": 12.2}}, "structure": {"cell": {"a": 5.334, "b": 3.785, "c": 7.554, "beta": 93.92}, "sites": [["Ce", "1a", 0, 0, 0], ["Co", "1c", 0, 0, 0.5], ["Pa", "2n", 0.4742, 0.5, 0.7378], ["O", "2m", 0.2126, 0, 0.7359], ["O", "2m", 0.3053, 0, 0.2325], ["O", "2n", 0.2543, 0.5, 0.9908], ["O", "2n", 0.2574, 0.5, 0.4821]], "relaxed_in": "r²SCAN+U (U = 1 eV on Ce and 2.3 eV on Co)", "starting_structure": "a calculated one from the Alexandria database"}, "ground_state": {"method": "r²SCAN+U", "program": "our DFT code", "energy_above_hull_meV_per_atom": 23, "magnetic_order": "antiferromagnetic", "kind_of_order_is_decided_in_this_method": false}, "notes_on_the_results": {"notes": ["The remaining notes are on the crystal's structure and ground state.", "The magnetic order is undecided, since the lowest states are too close to rank with confidence.", "The gap depends on the order: in r²SCAN+U and on the same k-points, another state, with a net moment of 3.0 μB per formula unit, has a gap that is 0.08 eV narrower."]}, "run_times": {"this_property": ["Our DFT code, r²SCAN+U single point with Bader charges (24 atoms, 120 k-points, spin-polarised): 53 s on 16 vCPUs (AMD EPYC)."]}}